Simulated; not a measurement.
{"material": "amorphous SiO₂", "defect": "Ag in place of Si", "method": "These results are calculated by density functional theory, in the hybrid HSE06 unless a key names another functional. The film is modelled by 6 periodic cells, with no surface, which were chosen from 12 for a low energy, a wide gap and few dangling bonds. First the learned potential PET-MAD-S 1.6 quenched them from the melt at about 80 K/ps, with springs to keep hot anions from pairing. r²SCAN then aged each by keeping whichever of over 100 local disturbances lowered it, and r²SCAN+rVV10 relaxed it to zero stress. Plain r²SCAN then relaxed its atoms once more. Each site is a random Si atom of a cell. The film only relaxes about the defect, and isn't melted or annealed with it, so an impurity that was there during growth may be bonded otherwise. Our plane-wave PAW DFT code relaxed each charge at fixed volume and spin, first in r²SCAN (500 eV) from distorted starts and from the neighbouring charges' structures, and then in HSE06 (450 eV) from the best of those, at the k-point (¼, ¼, ¼), with Γ too for the band edges. Spin–orbit coupling and zero-point motion are left out. Charged cells have Kumagai and Oba's correction, and vertical levels that of Gake et al., both in our own code, with the film's dielectric constants from perturbation theory in r²SCAN, at Γ in one to three of its cells.", "known_error": "In our tests, mostly on vacancies, H and main-group guests in oxides and nitrides, a site's thermodynamic level in HSE06 moved by 0.05 eV in VASP at the same structures (root mean square), by 0.2 in a cell four times as large, and by 0.2 with 60% more starts, which moved a mean of six sites by 0.1. Most hardly moved, and a few by 1 eV or more. Those starts moved HSE06's vertical levels by 0.4 eV, and formation energies in both HSE06 and r²SCAN by 0.2, apart from two sites in Si₃N₄. Where we compared them, HSE06's gaps of such cells lay from about 1.5 eV under measured ones (SiO₂ and AlN) to about 1 over (Nb₂O₅), so whether a level near an edge is in a real film's gap isn't settled.", "check_against_measurements": "In HSE06, eleven vertical levels in amorphous oxides were 0.9 eV from measured absorption, photoemission and detrapping energies (root mean square), which misses our bar of 0.6, though an absorption also has the attraction that these leave out. The error in a change was 1.2 eV, against 2.1 for predicting none. HSE06's thermodynamic levels in two silicate glasses failed against redox potentials in melts: under 80% of pairs were in order, and changes were worse than predicting none. A melt compensates each charge and these cells don't, and the errors follow the defect's charge, by about 1 eV for each unit.", "warnings": ["Some of these results are doubtful; see the notes after them."], "definitions": "A level is the Fermi level at which two relaxed charges are equal in energy, whatever barrier lies between them. A vertical level keeps the atoms of its first charge, and has no attraction between electron and hole. Each method's edges are its own highest filled and lowest empty levels of the same cell with nothing added. They can be tail states, and they and the film's own traps can lie on the miscoordinated atoms that a fast quench leaves. U is the level at which a charge gains an electron less that at which it loses one. It is given only at sites where every carrier is on or beside the defect, and the spin on the Ag changes in both steps with no bond between anions made or broken, so its mean needn't be the difference of the mean levels. A carrier counts as spread if under about half of it lies in a sphere of 15 atoms' volume. So small a cell can't hold a shallow, hydrogen-like state. A state with no unpaired electron is spin-restricted. Each method has its own state of each charge, which is the lowest that it found, except that one with a spread carrier has to be 0.7 eV lower to count, and one with a carrier trapped elsewhere 0.5 eV. Charges that weren't tried can be lower, as the film itself can trap further carriers. A bond is any contact within 0.45 Å of the covalent radii's sum that no third atom bridges at over 80°. Formation energies have the Fermi level at the method's own valence edge, and exchange atoms with fcc Ag and Si. They leave out what the glass itself gained, where undoing the defect shows a gain. If the Ag held all the change, its formal valence would be the charge plus 4. An atom's spin or share is that in its Voronoi cell.", "charges_tried": ["0", "−1", "−2"], "charges_left_out_as_too_large_for_the_cell": ["−3"], "site": "3 of 6", "place_angstrom": [6.44, 3.27, 5.12], "bonds_of_the_Si_that_was_there_in_r2scan": "O at 1.61, O at 1.61, O at 1.61, O at 1.62 Å", "the_host_cells_atoms_by_number_of_bonds_in_r2scan": {"O": {"2": 72}, "Si": {"4": 36}}, "structure_before_relaxing_made_from_the_r2scan_host": {"lattice_angstrom": [[11.573, 0.278, -0.173], [0.278, 11.647, -0.398], [-0.173, -0.398, 12.012]], "positions_angstrom": {"O1": [11.55, 1.8, 0.83], "O2": [6.22, 11.76, 7.34], "O3": [9.06, 4.94, 7.55], "O4": [9.46, 1.67, 4.5], "O5": [2.82, 9.29, 10.07], "O6": [7.83, 0.16, 9.58], "O7": [5.97, 9.45, 3.18], "O8": [5.04, 8.09, 9.3], "O9": [9.36, 8.62, 0.98], "O10": [10.92, 0.62, 6.37], "O11": [7.13, 5.08, 9.16], "O12": [0.29, 8.32, 0.13], "O13": [6.18, 2.17, 6.28], "O14": [11.46, 4.52, 8.47], "O15": [6.84, 6.25, 6.73], "O16": [9.42, 6.23, 2.07], "O17": [9.95, 2.42, 8.13], "O18": [7.97, 3.73, 5.26], "O19": [4.25, 6.67, 6.3], "O20": [4.4, 7.66, 2.12], "O21": [3.64, 11.32, 11.55], "O22": [7.16, 9.54, 8.37], "O23": [1.06, 10.72, 11.32], "O24": [9.03, 8.34, 3.58], "O25": [0.81, 1.28, 8.5], "O26": [10.84, 4.31, 1.14], "O27": [2.21, 3.88, 9.85], "O28": [11.27, 8.5, 5.04], "O29": [9.69, 3.98, 3.41], "O30": [7.28, 8.12, 10.61], "O31": [9.84, 0.25, 11.17], "O32": [7.1, 7.46, 2.0], "O33": [9.38, 9.54, 9.69], "O34": [6.67, 11.41, 4.75], "O35": [1.03, 6.26, 1.43], "O36": [5.77, 2.05, 1.22], "O37": [2.91, 9.65, 0.79], "O38": [0.55, 5.64, 10.83], "O39": [10.62, 11.47, 8.32], "O40": [3.7, 2.53, 2.79], "O41": [3.81, 9.52, 7.5], "O42": [4.88, 0.26, 3.14], "O43": [10.87, 10.9, 0.81], "O44": [11.3, 9.16, 2.58], "O45": [2.97, 0.24, 9.46], "O46": [2.83, 4.79, 7.46], "O47": [3.2, 2.32, 7.94], "O48": [2.83, 7.27, -0.07], "O49": [8.33, 0.5, 6.56], "O50": [5.54, 6.06, 10.92], "O51": [5.14, 8.74, -0.09], "O52": [2.07, 9.24, 5.57], "O53": [10.55, 3.68, 5.95], "O54": [6.18, 2.53, 3.71], "O55": [4.28, 10.4, 4.9], "O56": [2.76, 7.27, 8.41], "O57": [4.34, 1.89, 10.96], "O58": [8.51, 7.28, 8.47], "O59": [1.81, 7.33, 3.75], "O60": [1.57, 6.69, 6.22], "O61": [5.64, 11.17, 9.85], "O62": [9.91, 10.68, 4.3], "O63": [0.06, 3.0, 11.02], "O64": [4.72, 4.18, 9.17], "O65": [2.75, 4.99, 2.92], "O66": [5.87, 7.0, 4.3], "O67": [11.7, 5.56, 3.37], "O68": [1.82, 3.33, 1.11], "O69": [5.49, 4.56, 5.28], "O70": [2.43, 0.01, 6.89], "O71": [6.23, 3.59, 11.29], "O72": [4.28, 4.17, 0.85], "Si73": [10.28, 3.91, 7.55], "Si74": [9.55, 11.15, 9.48], "Si75": [2.54, 10.13, 11.44], "Si76": [1.23, 6.99, 0.02], "Si77": [10.85, 9.31, 1.02], "Si78": [2.36, 0.97, 8.18], "Si79": [3.82, 8.29, 0.74], "Si80": [5.73, 7.65, 10.69], "Si81": [1.28, 7.89, 5.18], "Si82": [9.57, 0.42, 5.51], "Si83": [10.37, 9.19, 3.91], "Si84": [8.11, 8.6, 9.3], "Si85": [7.85, 5.89, 7.96], "Si86": [3.59, 8.6, 8.82], "Si87": [5.63, 6.13, 5.65], "Si88": [6.75, 11.07, 8.69], "Si89": [8.7, 7.67, 2.13], "Si90": [5.91, 4.7, 10.13], "Si91": [0.65, 4.19, 10.08], "Si92": [2.87, 6.34, 7.09], "Si93": [5.47, 10.8, 3.89], "Si94": [10.89, 1.11, 7.92], "Si95": [5.82, 7.87, 2.92], "Si96": [3.24, 10.19, 6.12], "Si97": [6.72, 0.65, 6.44], "Si98": [4.03, 0.35, 10.66], "Si99": [0.32, 3.05, 0.6], "Si100": [9.45, 3.27, 4.8], "Si101": [10.43, 5.05, 2.49], "Si102": [5.29, 3.13, 0.09], "Si103": [1.47, 5.98, 2.95], "Si104": [3.26, 3.78, 8.63], "Si105": [3.12, 3.77, 1.92], "Si106": [5.14, 1.8, 2.71], "Si107": [11.2, 0.36, 0.21], "Ag108": [6.44, 3.27, 5.12]}}, "gap_in_hse06_ev": 7.48, "gap_in_r2scan_ev": 6.37, "levels": [{"charges": "0/−1", "above_valence_edge_in_hse06_ev": 1.99, "below_conduction_edge_in_hse06_ev": 5.49, "above_valence_edge_in_r2scan_ev": 1.34, "notes_on_hse06": ["Here the spin changes on the atoms beside the Ag, and hardly on the Ag itself."]}, {"charges": "−1/−2", "above_valence_edge_in_hse06_ev": 5.48, "below_conduction_edge_in_hse06_ev": 1.99, "above_valence_edge_in_r2scan_ev": 4.77}], "vertical_levels": [{"from_charge": "0", "to_charge": "−1", "above_valence_edge_in_hse06_ev": 3.42, "below_conduction_edge_in_hse06_ev": 4.05}, {"from_charge": "−1", "to_charge": "0", "above_valence_edge_in_hse06_ev": 0.95, "below_conduction_edge_in_hse06_ev": 6.53}, {"from_charge": "−1", "to_charge": "−2", "above_valence_edge_in_hse06_ev": 6.99, "below_conduction_edge_in_hse06_ev": 0.49}, {"from_charge": "−2", "to_charge": "−1", "above_valence_edge_in_hse06_ev": 4.05, "below_conduction_edge_in_hse06_ev": 3.43}], "states_in_hse06": [{"charge": "0", "unpaired_electrons": 1, "carriers": "on or beside the defect", "lowest_of_the_charges_tried_at_fermi_levels": "below 1.99 eV", "formation_energy_in_r2scan_ev": 12.66, "bonds_of_the_added_Ag": "O at 1.91, O at 1.92, O at 1.92, O at 2.00 Å", "atoms_with_most_spin": [{"atom": "O18", "spin": 0.77, "from_the_added_atom_angstrom": 2.0, "bonds": "Si at 1.70, Ag at 2.00 Å"}, {"atom": "O3", "spin": 0.1, "from_the_added_atom_angstrom": 3.6, "bonds": "Si at 1.61, Si at 1.62 Å"}], "other_minima": [{"uncorrected_energy_over_this_in_hse06_ev": 0.25, "unpaired_electrons": 1}, {"uncorrected_energy_over_this_in_hse06_ev": 0.72, "unpaired_electrons": 3}, {"uncorrected_energy_over_this_in_hse06_ev": 1.14, "unpaired_electrons": 3}], "unpaired_electrons_tried_in_either_method": [1, 3], "starts": {"HSE06": 6, "r²SCAN": 18}, "largest_force_ev_per_angstrom": 0.034, "relaxed_positions_of_atoms_that_moved_over_0.15_angstrom": {"O1": [11.33, 1.88, 0.71], "O2": [6.33, 11.61, 7.16], "O3": [8.82, 4.69, 7.5], "O4": [9.33, 1.77, 4.69], "O6": [7.9, 0.0, 9.43], "O7": [5.9, 9.71, 2.96], "O11": [6.97, 4.93, 9.18], "O13": [6.97, 2.12, 6.39], "O14": [11.28, 4.67, 8.48], "O15": [6.67, 6.09, 6.73], "O16": [9.28, 6.28, 2.21], "O18": [8.19, 4.27, 5.32], "O21": [3.8, 11.17, 11.55], "O22": [7.16, 9.38, 8.26], "O23": [1.15, 10.86, 11.39], "O24": [9.1, 8.52, 3.57], "O26": [10.59, 4.36, 1.09], "O27": [2.01, 3.8, 9.79], "O31": [9.87, 0.03, 11.06], "O32": [7.1, 7.63, 2.08], "O33": [9.42, 9.36, 9.5], "O34": [6.66, 11.62, 4.53], "O35": [0.85, 6.36, 1.43], "O36": [5.69, 2.44, 1.81], "O39": [10.71, 11.37, 8.22], "O40": [3.17, 2.42, 2.51], "O42": [4.51, 0.34, 3.17], "O44": [11.42, 9.09, 2.48], "O45": [3.09, 0.39, 9.59], "O49": [8.47, -0.02, 6.43], "O54": [4.85, 2.52, 4.5], "O57": [4.72, 1.67, 11.29], "O58": [8.4, 7.07, 8.46], "O61": [5.72, 11.08, 9.7], "O62": [10.26, 10.85, 4.02], "O63": [-0.28, 3.11, 10.92], "O64": [4.57, 4.08, 9.49], "O65": [2.59, 4.98, 2.79], "O66": [5.9, 7.61, 4.49], "O68": [1.53, 3.53, 0.86], "O69": [5.68, 5.11, 4.43], "O71": [6.22, 3.66, 11.55], "O72": [4.07, 4.14, 0.74], "Si74": [9.61, 10.98, 9.34], "Si83": [10.51, 9.28, 3.81], "Si84": [8.09, 8.46, 9.21], "Si85": [7.66, 5.72, 7.96], "Si87": [5.62, 6.34, 5.47], "Si88": [6.81, 10.94, 8.53], "Si90": [5.84, 4.65, 10.3], "Si91": [0.5, 4.25, 10.06], "Si93": [5.39, 10.94, 3.84], "Si95": [5.82, 8.11, 2.95], "Si97": [6.94, 0.53, 6.32], "Si98": [4.22, 0.28, 10.72], "Si99": [0.03, 3.13, 0.48], "Si102": [5.31, 3.16, 0.38], "Si105": [2.84, 3.79, 1.74], "Si106": [4.63, 1.95, 3.01], "Ag108": [6.36, 3.47, 5.17]}}, {"charge": "−1", "unpaired_electrons": 0, "carriers": "on or beside the defect", "lowest_of_the_charges_tried_at_fermi_levels": "above 1.99 eV and below 5.48 eV", "formation_energy_in_r2scan_ev": 14.0, "correction_included_in_hse06_ev": 0.31, "bonds_of_the_added_Ag": "O at 1.90, O at 1.92, O at 1.93, O at 1.94 Å", "unpaired_electrons_tried_in_either_method": [0, 2], "starts": {"HSE06": 1, "r²SCAN": 19}, "largest_force_ev_per_angstrom": 0.018, "relaxed_positions_of_atoms_that_moved_over_0.15_angstrom": {"O2": [6.41, 11.61, 7.17], "O4": [9.59, 1.79, 4.43], "O7": [5.56, 9.67, 2.82], "O10": [11.03, 0.72, 6.32], "O11": [7.02, 4.9, 9.07], "O13": [6.05, 1.71, 5.78], "O18": [8.05, 3.54, 5.8], "O19": [4.36, 6.37, 6.2], "O21": [3.83, 11.09, 11.55], "O24": [9.15, 8.43, 3.63], "O26": [10.54, 4.19, 1.26], "O27": [2.07, 3.76, 9.92], "O29": [9.33, 4.2, 3.58], "O30": [7.28, 8.28, 10.74], "O31": [9.97, 0.18, 11.07], "O32": [7.09, 7.68, 2.15], "O34": [6.87, 10.96, 4.61], "O35": [0.82, 6.27, 1.44], "O36": [5.71, 2.35, 1.59], "O40": [3.16, 2.24, 2.23], "O42": [4.82, 0.51, 3.35], "O48": [2.77, 7.16, 0.03], "O49": [8.45, 0.41, 6.37], "O50": [5.7, 6.08, 10.91], "O52": [2.25, 9.17, 5.49], "O54": [4.67, 3.14, 3.99], "O55": [4.36, 10.54, 5.0], "O56": [2.95, 7.18, 8.37], "O57": [4.47, 1.76, 11.18], "O58": [8.42, 7.17, 8.71], "O61": [5.7, 11.19, 9.7], "O62": [10.19, 10.79, 4.15], "O63": [-0.34, 3.13, 10.97], "O64": [4.59, 4.14, 9.39], "O65": [2.51, 4.83, 2.84], "O66": [5.82, 7.71, 4.53], "O67": [11.52, 5.53, 3.37], "O68": [1.53, 3.62, 0.78], "O69": [6.24, 5.26, 4.43], "O70": [2.39, -0.07, 7.03], "O72": [4.09, 4.2, 0.77], "Si82": [9.73, 0.5, 5.38], "Si83": [10.53, 9.25, 3.88], "Si87": [5.84, 6.38, 5.5], "Si92": [3.0, 6.23, 7.05], "Si95": [5.73, 8.08, 2.95], "Si97": [6.84, 0.41, 6.18], "Si99": [0.03, 3.13, 0.52], "Si100": [9.37, 3.34, 4.94], "Si101": [10.19, 5.07, 2.56], "Si102": [5.26, 3.18, 0.26], "Si103": [1.3, 5.89, 2.92], "Si104": [3.18, 3.73, 8.74], "Si105": [2.84, 3.74, 1.7], "Si106": [4.66, 2.02, 2.85], "Ag108": [6.3, 3.41, 4.98]}}, {"charge": "−2", "unpaired_electrons": 1, "carriers": "on or beside the defect", "lowest_of_the_charges_tried_at_fermi_levels": "above 5.48 eV", "formation_energy_in_r2scan_ev": 18.78, "correction_included_in_hse06_ev": 1.49, "bonds_of_the_added_Ag": "O at 2.05, O at 2.06, O at 2.07, O at 2.09 Å", "atoms_with_most_spin": [{"atom": "Ag108", "spin": 0.56}, {"atom": "O13", "spin": 0.11, "from_the_added_atom_angstrom": 2.1, "bonds": "Si at 1.55, Ag at 2.09 Å"}, {"atom": "O69", "spin": 0.11, "from_the_added_atom_angstrom": 2.1, "bonds": "Si at 1.56, Ag at 2.07 Å"}], "unpaired_electrons_tried_in_either_method": [1], "starts": {"HSE06": 1, "r²SCAN": 19}, "largest_force_ev_per_angstrom": 0.027, "relaxed_positions_of_atoms_that_moved_over_0.15_angstrom": {"O1": [11.23, 1.89, 0.69], "O2": [6.25, 11.54, 7.16], "O3": [8.86, 4.69, 7.67], "O4": [9.23, 1.72, 4.7], "O6": [7.85, -0.02, 9.42], "O7": [6.08, 9.72, 3.05], "O9": [9.44, 8.47, 1.01], "O11": [6.94, 5.0, 9.22], "O13": [6.95, 2.16, 6.64], "O14": [11.34, 4.62, 8.41], "O15": [6.68, 6.13, 6.77], "O16": [9.21, 6.12, 2.32], "O18": [8.18, 4.28, 5.03], "O19": [4.24, 6.88, 6.39], "O20": [4.44, 7.84, 2.24], "O22": [7.12, 9.35, 8.28], "O23": [1.1, 10.88, 11.45], "O24": [9.15, 8.43, 3.6], "O25": [0.86, 1.14, 8.53], "O26": [10.62, 4.46, 1.04], "O27": [2.02, 3.77, 9.81], "O28": [11.4, 8.6, 5.0], "O29": [10.03, 3.66, 3.35], "O31": [9.81, 0.04, 11.06], "O32": [7.11, 7.57, 2.14], "O33": [9.38, 9.36, 9.53], "O34": [6.63, 11.74, 4.58], "O36": [5.64, 2.36, 1.75], "O39": [10.69, 11.34, 8.24], "O40": [3.11, 2.26, 2.33], "O42": [4.54, 0.21, 3.05], "O44": [11.43, 9.11, 2.49], "O45": [3.12, 0.42, 9.51], "O46": [2.94, 4.91, 7.59], "O49": [8.41, -0.06, 6.47], "O52": [2.22, 9.21, 5.54], "O54": [4.69, 2.39, 4.41], "O55": [4.43, 10.38, 4.96], "O56": [2.65, 7.37, 8.44], "O57": [4.74, 1.7, 11.21], "O58": [8.42, 7.07, 8.48], "O61": [5.69, 11.03, 9.73], "O62": [10.19, 10.81, 4.05], "O63": [-0.31, 3.12, 10.88], "O64": [4.57, 4.04, 9.49], "O65": [2.54, 4.85, 2.79], "O66": [5.93, 7.66, 4.58], "O67": [11.59, 5.65, 3.33], "O68": [1.51, 3.49, 0.78], "O69": [5.29, 5.18, 4.59], "O71": [6.2, 3.68, 11.57], "O72": [4.03, 4.12, 0.72], "Si74": [9.57, 10.98, 9.33], "Si83": [10.52, 9.26, 3.83], "Si84": [8.07, 8.44, 9.22], "Si85": [7.68, 5.71, 7.96], "Si87": [5.57, 6.37, 5.55], "Si88": [6.76, 10.91, 8.52], "Si90": [5.81, 4.67, 10.31], "Si91": [0.5, 4.23, 10.02], "Si93": [5.45, 10.97, 3.84], "Si95": [5.87, 8.13, 3.04], "Si97": [6.9, 0.63, 6.41], "Si98": [4.2, 0.3, 10.68], "Si99": [-0.01, 3.15, 0.45], "Si102": [5.29, 3.15, 0.37], "Si105": [2.81, 3.69, 1.7], "Si106": [4.57, 1.84, 2.96], "Ag108": [6.29, 3.45, 5.14]}}], "notes_on_the_results": {"warnings": ["HSE06 often shares a hole between two O in silica, as at five of our six sites of Al there, where spin resonance finds it on one."]}}